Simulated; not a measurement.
{"formula": "ScVO3", "space_group": "Pnma", "property": "lattice thermal conductivity", "of": {"temperature_K": 300}, "method": {"name": "the phonons' Boltzmann equation with three-phonon, four-phonon and isotope scattering but none by spins, and wave-like tunnelling between branches, on forces from r²SCAN+U", "program": "The DFT code, phono3py 4.13 and FourPhonon 1.3, with our own scripts for the force constants", "known_error": "Our test against measurement left out runs that failed such a check."}, "notes": ["The crystal is taken as perfectly ordered, and any mixing of its elements on one kind of site, as in a solid solution, would usually lower the conductivity, and greatly if their masses differ widely.", "The forces are those of the antiferromagnetic state that was calculated, at 0 K. Heat that the spins carry is left out, and so is their scattering of phonons. That scattering would lower the lattice's part, above all where the spins are disordered. In our test at 300 K, MnF₂, MnO and MnTe, and NiO and Fe₂O₃ with a U, came out at 0.7 to 1.4 times their measured conductivities, but Cr₂O₃ at 3.4 times.", "An element's sites are numbered in the order in which the structure lists them.", "Wavevectors q are in the reciprocal axes of the conventional cell.", "The remaining notes are on the crystal's structure and ground state.", "In our tests on oxides, the gap in r²SCAN with a U missed measured ones by 0.5 eV on average, and was about as often too wide as too narrow.", "r²SCAN+U can choose the wrong magnetic order, or give one to a crystal that really has none."], "caution": "Some of these results are doubtful; see the notes after them.", "values": {"conductivity_W_per_m_K": null}, "structure": {"cell": {"a": 5.336, "b": 7.692, "c": 5.035}, "sites": [["Sc", "4c", 0.0662, 0.25, 0.4787], ["V", "4a", 0, 0, 0], ["O", "4c", 0.43, 0.25, 0.6444], ["O", "8d", 0.1946, 0.5746, 0.6868]], "relaxed_in": "r²SCAN+U (U = 1 eV on V)", "starting_structure": "a calculated one from the Materials Project"}, "ground_state": {"method": "r²SCAN+U", "program": "dft", "energy_above_hull_meV_per_atom": 35, "magnetic_order": "antiferromagnetic"}, "notes_on_the_results": {"notes": ["The conductivity isn't settled, since the fitted force constants miss the cubic forces by 28.1%, where the limit is 25%. That is a failure of the fit, which in a magnet or a metal can come of the electrons changing their state as the atoms move.", "The solution itself came to 5.41 W/(m K), as a mean over directions. That and the figures below may be far off, and count as no values. The force constants were fitted to the forces in 70 randomly displaced supercells, with Born charges found by perturbation theory with PBEsol+U, on the crystal as relaxed in that, with a U of 2.4 eV on V.", "By direction, the solution came to 6.40 W/(m K) along a, 4.76 along b and 5.06 along c.", "The heat capacity is 3.04 MJ/(m³ K). In displacements as large as classical thermal motion's, the cubic forces are 15% of the harmonic ones. The strongest bonds set that figure, which says little of a loosely held atom. Over all the modes, most of which carry little heat, the phonons' widths are on average 2.5% of their frequencies. Four-phonon collisions make 8% of the scattering of those that carry the heat.", "Half of the heat is carried by phonons below 101 cm⁻¹, and nine tenths below 320, in a spectrum that reaches 711. Half is carried by free paths of over 16 nm, in modes that hold 0.62% of the heat capacity. Half is carried by phonons that are faster than 3.9 km/s, and half by those that live longer than 3.4 ps. These medians follow whichever modes still carry the heat, so more scattering can raise them.", "By frequency, in steps of 50 cm⁻¹ from zero, the shares of the heat are 15, 35, 20, 7, 6, 5, 4, 3 and 2%, with 4% above 450. By branch, counted from the lowest at each wavevector, the first 6 carry 17, 19, 28, 4, 2 and 1%, and the other 54 together 29%.", "These are the 8 modes with the largest shares of the heat on this mesh of 315 wavevectors, each with its number of equivalent wavevectors, its frequency, speed and lifetime, and their joint share: branch 3 at q = (1/7, 0, 0), ×2, 89 cm⁻¹, 9.7 km/s, 16 ps, 8.0%; branch 3 at q = (1/7, 1/5, 0), ×4, 104 cm⁻¹, 7.8 km/s, 9.2 ps, 4.9%; branch 1 at q = (0, 1/5, 0), ×2, 34 cm⁻¹, 3.9 km/s, 60 ps, 4.9%; branch 3 at q = (0, 1/5, 1/9), ×4, 87 cm⁻¹, 7.3 km/s, 8.3 ps, 3.8%; branch 2 at q = (1/7, 1/5, 1/9), ×8, 67 cm⁻¹, 4.3 km/s, 12 ps, 3.4%; branch 3 at q = (0, 1/5, 0), ×2, 58 cm⁻¹, 6.4 km/s, 12 ps, 2.7%; branch 3 at q = (0, 0, 1/9), ×2, 62 cm⁻¹, 8.3 km/s, 8.9 ps, 2.5%; branch 2 at q = (1/7, 0, 1/9), ×4, 56 cm⁻¹, 4.8 km/s, 12 ps, 2.5%. The modes nearest Γ also stand for the longer waves that the mesh misses, so their shares, and those of the lowest frequencies, depend on the mesh.", "It would be 8% higher without four-phonon scattering, the same with one isotope of each element, and the same by relaxation times, which treat every collision as resisting the flow. Tunnelling between modes gives 14% of it, or 0.74 W/(m K), which is left out of the shares of the heat above. Our own correction for the longest sound waves, which phono3py's mesh samples poorly, gives 16% of the conductivity. In grains of 100 nm, whose walls scatter every phonon, it is 4.15 W/(m K), or 77% as much. Of the heat in those grains, tunnelling aside, half is carried below 118 cm⁻¹ and nine tenths below 365, and the lowest three branches carry 53%. With the bulk crystal's tunnelling, the conductivity within such a grain is 4.70 W/(m K) along a, 3.56 along b and 4.19 along c. Tunnelling isn't calculated again for the mean values without four-phonon scattering, with one isotope of each element and in grains, but is held at 0.74 W/(m K).", "By the fitted force constants, the lowest optical mode at Γ is 112 cm⁻¹, with 51% of its kinetic energy on O (49% on O2), 28% on V and 21% on Sc; and the lowest mode of the waves that double the cell, at q = (0, 1/2, 0), is 82 cm⁻¹, moving the atoms mostly along c, with 38% of its kinetic energy on O (28% on O2), 34% on V and 28% on Sc.", "A separate calculation of its harmonic spectrum, by frozen waves, found no imaginary mode at its own wavevectors."]}, "run_times": {"this_property": ["Drawing of randomly displaced supercells: 3 s on 4 vCPUs (AMD EPYC).", "r²SCAN+U single point, 74 runs (spin-polarised): from 54 s (60 atoms, 12 k-points) to 9.5 min (100 atoms, 2×2×2 k-mesh) on 16 vCPUs (AMD EPYC), summing to 3.2 h.", "PBEsol+U single point, 4 runs (20 atoms, spin-polarised): from 9 s (24 k-points, light settings) to 26 s (54 k-points) on 4 vCPUs (AMD EPYC), summing to 66 s.", "PBEsol+U single point (20 atoms, 200 k-points, spin-polarised): 23 s on 16 vCPUs (AMD EPYC).", "PBEsol+U search for the lowest filling of the orbitals, 2 runs (20 atoms, 18 k-points, spin-polarised, light settings): 6 to 56 s each on 4 vCPUs (AMD EPYC).", "PBEsol+U relaxation (20 atoms, 54 k-points, spin-polarised, 6 steps): 17 s on 16 vCPUs (AMD EPYC).", "PBEsol+U single point with band energies, 3 runs (20 atoms, 200 k-points, spin-polarised): from 14 s (bands at 31 k-points) to 28 s (bands at 99 k-points) on 16 vCPUs (AMD EPYC), summing to 57 s.", "PBEsol+U DFPT permittivity and Born charges with their ground state (20 atoms, 96 k-points, 192-point k-mesh for the field's response in a reduced basis, spin-polarised): 6.3 min on 16 vCPUs (AMD EPYC).", "phono3py and FourPhonon, phonon Boltzmann transport with three-phonon scattering and randomly sampled four-phonon processes, after a fit of force constants to given forces (20 atoms, 315 three-phonon q-points): 4.3 min on 16 vCPUs (Intel Xeon).", "Together these used 55 vCPU-hours."]}}